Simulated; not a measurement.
{"formula": "LuAu2", "space_group": "I4/mmm", "property": "relaxed structure and ground state", "method": {"name": "LDA", "program": "dft", "in_general": "The crystal is relaxed with density functional theory in a plane-wave PAW code, using LDA, the local density approximation, with spin. DFT starts from a learned potential's guess (PET-MAD or PET-OMat) where that lies near the starting structure, and from the starting structure too where the guess goes far. A few collinear magnetic orders are tried wherever a moment survives, and the relaxation keeps the starting symmetry unless such an order lowers it. All this is at 0 K, for perfectly ordered crystals, without zero-point energy, spin–orbit coupling, a Hubbard U or long-range dispersion forces.", "caveats": ["Its PAW files were made for PBE, and in tests two programs' LDA formation energies typically differed by 0.01 eV per atom, and by 0.02 in oxides."]}, "values": {"volume_Å3_per_atom": 18.68, "density_g_per_cm3": 16.86, "formation_energy_eV_per_atom": -0.903, "band_gap_eV": 0.0, "magnetic_order": "none"}, "structure": {"cell": {"a": 3.578, "c": 8.753}, "sites": [["Lu", "2a", 0, 0, 0], ["Au", "4e", 0, 0, 0.3347]], "relaxed_in": "LDA", "starting_structure": "a calculated one from the Materials Project", "before_relaxation": {"space_group": "I4/mmm", "cell": {"a": 3.645, "c": 8.897}, "sites": [["Lu", "2a", 0, 0, 0], ["Au", "4e", 0, 0, 0.3361]]}}, "notes_on_the_results": {"notes": ["Relaxed LuAu₂: space group I4/mmm, 3 atoms in the primitive cell, 18.68 Å³ per atom, 16.86 g/cm³", "Neighbours: Lu has 10 Au (8 at 2.91 and 2 at 2.93 Å) and 4 Lu at 3.58 Å. Au has 5 Au (1 at 2.89 and 4 at 2.93 Å) and 5 Lu (4 at 2.91 and 1 at 2.93 Å).", "Formation energy: −0.903 eV per atom, from hcp Lu (space group P6_3/mmc) and fcc Au (space group Fm-3m).", "Magnetism: no moments. No lower state came from starting with parallel spins.", "Band gap (LDA): none, so it is a metal. The density of states at the Fermi level, averaged over about 0.1 eV, is 0.32 per eV per atom."]}, "run_times": {"this_calculation": ["LDA single point, 4 runs (3 atoms): from 4 s (147 k-points, spin-polarised) to 7 s (576 k-points, spin-polarised, light settings) on 4 vCPUs (Intel Xeon), summing to 21 s.", "LDA relaxation, 2 runs (3 atoms): 9 s (864 k-points, 6 steps) and 26 s (4,000 k-points, 5 steps) on 4 vCPUs (Intel Xeon).", "LDA single point with band energies (3 atoms, 864 k-points, bands at 336 k-points): 11 s on 4 vCPUs (Intel Xeon).", "Together these used 4.5 vCPU-minutes."]}}